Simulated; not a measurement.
{"formula": "Sc6C2NS2", "space_group": "C2/m", "property": "plasma frequency and Fermi velocity", "method": {"name": "r²SCAN", "program": "The DFT code and BoltzTraP2 26.3.1", "known_error": "In our tests on 28 metals, its plasma frequencies missed the measured ones by 13% in the median and were mostly too high, most of all in the magnets Fe and FeSn, at 1.7 and 2.6 times the measured."}, "notes": ["BoltzTraP2 interpolated the bands from 366 irreducible k-points. The sums over the Fermi surface are at 300 K, without spin–orbit coupling. The plasma frequency is Drude's, unscreened. All electrons are taken to have one mean free path λ, which isn't calculated. Correlations that make electrons heavier are left out."], "structure": {"cell": {"a": 5.86, "b": 10.109, "c": 6.161, "beta": 108.58}, "sites": [["Sc", "4i", 0.2624, 0, 0.7954], ["Sc", "8j", 0.2357, 0.1664, 0.2088], ["C", "4g", 0, 0.3317, 0], ["N", "2a", 0, 0, 0], ["S", "4h", 0, 0.1663, 0.5]], "relaxed_in": "r²SCAN", "starting_structure": "a calculated one from the Alexandria database"}, "values": {"plasma_frequency_eV": 2.65, "rms_fermi_velocity_1e5_m_per_s": 4.0, "resistivity_times_mean_free_path_1e-16_ohm_m2": 29.7, "lowest_plasma_frequency_eV": 2.21, "highest_plasma_frequency_eV": 2.99, "resistivity_times_mean_free_path_along_best_axis_1e-16_ohm_m2": 24.3, "resistivity_times_mean_free_path_along_worst_axis_1e-16_ohm_m2": 37.1}, "ground_state": {"method": "r²SCAN", "program": "dft", "energy_above_hull_meV_per_atom": 6, "magnetic_order": "none"}, "notes_on_the_results": {"notes": ["The plasma frequency is 2.99 eV at 6° from the normal to the bc plane, 2.69 along b and 2.21 at 6° from c, with a root mean square of 2.65. On their own k-mesh, these sums have 0.26 states per eV and atom at the Fermi level.", "The resistivity times λ is 24.3 × 10⁻¹⁶ Ω m² normal to the bc plane, 30.4 along b and 37.1 along c, with a harmonic mean of 29.7."]}, "run_times": {"this_property": ["r²SCAN single point with band energies, 3 runs (11 atoms, 256 k-points): from 12 s (bands at 129 k-points) to 18 s (bands at 320 k-points) on 16 vCPUs (AMD EPYC), summing to 45 s.", "BoltzTraP2, band interpolation and Boltzmann transport, 2 runs (11 atoms, 4 bands): 3 s (129 irreducible k-points) and 3 s (366 irreducible k-points) on 4 vCPUs (Intel Xeon).", "Together these used 12 vCPU-minutes."]}}